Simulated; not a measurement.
{"series": "Ions by the loss of X from Se(NMe2)X, in the gas", "what_changes": "the ligand X", "about": "These values are gathered from the members' own records, and the series may have further members that aren't given here. A pair of members is compared in the methods that have both. The methods disagree on it if two put it in opposite orders, each by more than any stated margin, and it's otherwise too close to tell if one is within that margin. Signs are counted likewise. A percentage is null where the mean size is within the margin. Agreement between methods doesn't show that they're right.", "quantities": [{"quantity": "the threshold at 0 K of dissociative attachment, with the electron on what is lost, in eV", "methods_and_checks": ["A threshold is the least energy that an electron has to bring for the parts at rest, with no barrier or resonance calculated, and a negative one means that the step gives out energy. Single points in PySCF, in a triple-zeta basis with diffuse functions (quadruple zeta for CCSD(T)), on ωB97X-D3(BJ) structures, with a shared spin–orbit shift and, unless the value is vertical, zero-point energy. A member may never have been made. Each ion has the lowest form that any start reached. Other isomers weren't searched for, and may lie lower. Thresholds of attachment aren't checked against measurements."], "members": [{"member": "e⁻ + SeH(NMe2) → Se(NMe2) + H⁻ (X = H)", "ωB97M-V": 1.95, "PBE0-D3(BJ)": 2.02, "r²SCAN-D4": 1.93, "B2GP-PLYP-D3(BJ)": 2.11, "CCSD(T)": 2.05}, {"member": "e⁻ + SeCl(NMe2) → Se(NMe2) + Cl⁻ (X = Cl)", "ωB97M-V": -1.03, "PBE0-D3(BJ)": -0.95, "r²SCAN-D4": -1.0, "B2GP-PLYP-D3(BJ)": -1.03, "CCSD(T)": -0.97}, {"member": "e⁻ + Se(NMe2)2 → Se(NMe2) + NMe2⁻ (X = NMe2, dimethylamido)", "ωB97M-V": 1.31, "PBE0-D3(BJ)": 1.3, "r²SCAN-D4": 1.14, "B2GP-PLYP-D3(BJ)": 1.31, "CCSD(T)": 1.39}, {"member": "e⁻ + Se(NMe2)(OH) → Se(NMe2) + OH⁻ (X = OH, hydroxo)", "ωB97M-V": 0.87, "PBE0-D3(BJ)": 0.91, "r²SCAN-D4": 0.85, "B2GP-PLYP-D3(BJ)": 0.78, "CCSD(T)": 0.86}], "agreement": {"margin": 0.05, "all methods": {"on_each_member's_sign": {"agree": 4, "disagree": 0}, "on_each_pair's_order": {"agree": 6, "disagree": 0}}, "PBE0-D3(BJ) against ωB97M-V": {"on_each_member's_sign": {"agree": 4, "disagree": 0}, "on_each_pair's_order": {"agree": 6, "disagree": 0}, "mean_difference": 0.045, "mean_absolute_difference_as_percent_of_the_mean_size": 3.9, "mean_absolute_difference_in_changes_between_members_as_percent_of_their_mean_size": 3.2}, "r²SCAN-D4 against ωB97M-V": {"on_each_member's_sign": {"agree": 4, "disagree": 0}, "on_each_pair's_order": {"agree": 6, "disagree": 0}, "mean_difference": -0.045, "mean_absolute_difference_as_percent_of_the_mean_size": 4.7, "mean_absolute_difference_in_changes_between_members_as_percent_of_their_mean_size": 6.4}, "B2GP-PLYP-D3(BJ) against ωB97M-V": {"on_each_member's_sign": {"agree": 4, "disagree": 0}, "on_each_pair's_order": {"agree": 6, "disagree": 0}, "mean_difference": 0.0175, "mean_absolute_difference_as_percent_of_the_mean_size": 4.8, "mean_absolute_difference_in_changes_between_members_as_percent_of_their_mean_size": 8.0}, "CCSD(T) against ωB97M-V": {"on_each_member's_sign": {"agree": 4, "disagree": 0}, "on_each_pair's_order": {"agree": 6, "disagree": 0}, "mean_difference": 0.0575, "mean_absolute_difference_as_percent_of_the_mean_size": 4.8, "mean_absolute_difference_in_changes_between_members_as_percent_of_their_mean_size": 3.7}}}, {"quantity": "the threshold at 0 K of dissociative ionisation, in eV", "methods_and_checks": ["A threshold is the least energy that an electron has to bring for the parts at rest, with no barrier or resonance calculated, and a negative one means that the step gives out energy. Single points in PySCF, in a triple-zeta basis with diffuse functions (quadruple zeta for CCSD(T)), on ωB97X-D3(BJ) structures, with a shared spin–orbit shift and, unless the value is vertical, zero-point energy. A member may never have been made. Each ion has the lowest form that any start reached. Other isomers weren't searched for, and may lie lower. The check that follows covers only the members that are marked as within it. On 16 measured thresholds of dissociative ionisation (of halomethanes, three hydrides and three carbonyls), ωB97M-V is off by a mean of 0.25 eV (2.1%), which passes the limit of 3% that was set beforehand, as do its trends."], "members": [{"member": "e⁻ + SeH(NMe2) → Se(NMe2)⁺ + H + 2 e⁻ (X = H)", "ωB97M-V": 10.47, "PBE0-D3(BJ)": 10.41, "r²SCAN-D4": 10.39, "B2GP-PLYP-D3(BJ)": 10.26, "CCSD(T)": 10.36}, {"member": "e⁻ + SeCl(NMe2) → Se(NMe2)⁺ + Cl + 2 e⁻ (X = Cl)", "ωB97M-V": 10.31, "PBE0-D3(BJ)": 10.37, "r²SCAN-D4": 10.35, "B2GP-PLYP-D3(BJ)": 10.13, "CCSD(T)": 10.14}, {"member": "e⁻ + Se(NMe2)2 → Se(NMe2)⁺ + NMe2 + 2 e⁻ (X = NMe2, dimethylamido)", "ωB97M-V": 9.53, "PBE0-D3(BJ)": 9.5, "r²SCAN-D4": 9.31, "B2GP-PLYP-D3(BJ)": 9.42, "CCSD(T)": 9.49}, {"member": "e⁻ + Se(NMe2)(OH) → Se(NMe2)⁺ + OH + 2 e⁻ (X = OH, hydroxo)", "ωB97M-V": 10.33, "PBE0-D3(BJ)": 10.29, "r²SCAN-D4": 10.23, "B2GP-PLYP-D3(BJ)": 10.16, "CCSD(T)": 10.23}], "agreement": {"margin": 0.05, "all methods": {"on_each_member's_sign": {"agree": 4, "disagree": 0}, "on_each_pair's_order": {"agree": 4, "disagree": 1, "too_close_to_tell": 1}}, "PBE0-D3(BJ) against ωB97M-V": {"on_each_member's_sign": {"agree": 4, "disagree": 0}, "on_each_pair's_order": {"agree": 4, "disagree": 0, "too_close_to_tell": 2}, "mean_difference": -0.0175, "mean_absolute_difference_as_percent_of_the_mean_size": 0.5, "mean_absolute_difference_in_changes_between_members_as_percent_of_their_mean_size": 13.0}, "r²SCAN-D4 against ωB97M-V": {"on_each_member's_sign": {"agree": 4, "disagree": 0}, "on_each_pair's_order": {"agree": 4, "disagree": 0, "too_close_to_tell": 2}, "mean_difference": -0.09, "mean_absolute_difference_as_percent_of_the_mean_size": 1.1, "mean_absolute_difference_in_changes_between_members_as_percent_of_their_mean_size": 28.2}, "B2GP-PLYP-D3(BJ) against ωB97M-V": {"on_each_member's_sign": {"agree": 4, "disagree": 0}, "on_each_pair's_order": {"agree": 5, "disagree": 0, "too_close_to_tell": 1}, "mean_difference": -0.167, "mean_absolute_difference_as_percent_of_the_mean_size": 1.6, "mean_absolute_difference_in_changes_between_members_as_percent_of_their_mean_size": 10.9}, "CCSD(T) against ωB97M-V": {"on_each_member's_sign": {"agree": 4, "disagree": 0}, "on_each_pair's_order": {"agree": 5, "disagree": 0, "too_close_to_tell": 1}, "mean_difference": -0.105, "mean_absolute_difference_as_percent_of_the_mean_size": 1.0, "mean_absolute_difference_in_changes_between_members_as_percent_of_their_mean_size": 14.1}}}, {"quantity": "the threshold at 0 K of dissociative attachment, with the electron on what remains, in eV", "methods_and_checks": ["A threshold is the least energy that an electron has to bring for the parts at rest, with no barrier or resonance calculated, and a negative one means that the step gives out energy. Single points in PySCF, in a triple-zeta basis with diffuse functions (quadruple zeta for CCSD(T)), on ωB97X-D3(BJ) structures, with a shared spin–orbit shift and, unless the value is vertical, zero-point energy. A member may never have been made. Each ion has the lowest form that any start reached. Other isomers weren't searched for, and may lie lower. Thresholds of attachment aren't checked against measurements."], "members": [{"member": "e⁻ + SeH(NMe2) → Se(NMe2)⁻ + H (X = H)", "ωB97M-V": 1.31, "PBE0-D3(BJ)": 1.3, "r²SCAN-D4": 1.29, "B2GP-PLYP-D3(BJ)": 1.26, "CCSD(T)": 1.28}, {"member": "e⁻ + SeCl(NMe2) → Se(NMe2)⁻ + Cl (X = Cl)", "ωB97M-V": 1.15, "PBE0-D3(BJ)": 1.26, "r²SCAN-D4": 1.25, "B2GP-PLYP-D3(BJ)": 1.12, "CCSD(T)": 1.06}, {"member": "e⁻ + Se(NMe2)2 → Se(NMe2)⁻ + NMe2 (X = NMe2, dimethylamido)", "ωB97M-V": 0.38, "PBE0-D3(BJ)": 0.39, "r²SCAN-D4": 0.21, "B2GP-PLYP-D3(BJ)": 0.42, "CCSD(T)": 0.41}, {"member": "e⁻ + Se(NMe2)(OH) → Se(NMe2)⁻ + OH (X = OH, hydroxo)", "ωB97M-V": 1.17, "PBE0-D3(BJ)": 1.18, "r²SCAN-D4": 1.13, "B2GP-PLYP-D3(BJ)": 1.16, "CCSD(T)": 1.15}], "agreement": {"margin": 0.05, "all methods": {"on_each_member's_sign": {"agree": 4, "disagree": 0}, "on_each_pair's_order": {"agree": 4, "disagree": 1, "too_close_to_tell": 1}}, "PBE0-D3(BJ) against ωB97M-V": {"on_each_member's_sign": {"agree": 4, "disagree": 0}, "on_each_pair's_order": {"agree": 4, "disagree": 0, "too_close_to_tell": 2}, "mean_difference": 0.03, "mean_absolute_difference_as_percent_of_the_mean_size": 3.5, "mean_absolute_difference_in_changes_between_members_as_percent_of_their_mean_size": 12.8}, "r²SCAN-D4 against ωB97M-V": {"on_each_member's_sign": {"agree": 4, "disagree": 0}, "on_each_pair's_order": {"agree": 4, "disagree": 0, "too_close_to_tell": 2}, "mean_difference": -0.0325, "mean_absolute_difference_as_percent_of_the_mean_size": 8.2, "mean_absolute_difference_in_changes_between_members_as_percent_of_their_mean_size": 29.5}, "B2GP-PLYP-D3(BJ) against ωB97M-V": {"on_each_member's_sign": {"agree": 4, "disagree": 0}, "on_each_pair's_order": {"agree": 5, "disagree": 0, "too_close_to_tell": 1}, "mean_difference": -0.0125, "mean_absolute_difference_as_percent_of_the_mean_size": 3.2, "mean_absolute_difference_in_changes_between_members_as_percent_of_their_mean_size": 10.3}, "CCSD(T) against ωB97M-V": {"on_each_member's_sign": {"agree": 4, "disagree": 0}, "on_each_pair's_order": {"agree": 5, "disagree": 0, "too_close_to_tell": 1}, "mean_difference": -0.0275, "mean_absolute_difference_as_percent_of_the_mean_size": 4.2, "mean_absolute_difference_in_changes_between_members_as_percent_of_their_mean_size": 13.2}}}]}